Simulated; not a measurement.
{"formula": "Pd8AuSi2", "space_group": "Immm", "property": "Mössbauer parameters", "of": {"nucleus": "197Au"}, "method": {"name": "r²SCAN", "program": "our DFT code", "known_error": "Those of linear gold(I) were 11 to 38% too small, and those of square-planar gold(III) up to 1.9 mm/s off, most of all where the measured one is near zero."}, "notes": ["Spin–orbit coupling is left out, which can move the gradients at and beside Au. In our tests it moved some heavy elements' by next to nothing, and Bi's in Bi₂Se₃ by over half."], "values": {"sites": {"Au": {"isomer_shift_mm_per_s": null, "quadrupole_splitting_mm_per_s": 0.26, "Vzz_1e21_V_per_m2": 2.49, "asymmetry": 0.09, "Vzz_axis": "along b"}}}, "structure": {"cell": {"a": 3.885, "b": 6.957, "c": 12.113}, "sites": [["Pd", "4g", 0, 0.3087, 0], ["Pd", "4i", 0, 0, 0.1542], ["Pd", "8l", 0, 0.2143, 0.3368], ["Au", "2b", 0, 0.5, 0.5], ["Si", "4j", 0.5, 0, 0.3121]], "relaxed_in": "r²SCAN", "starting_structure": "a guess, made by putting other elements into a known structure and scaling its cell"}, "ground_state": {"method": "r²SCAN", "program": "our DFT code", "energy_above_hull_meV_per_atom": 70, "magnetic_order": "none"}, "repeats": [{"of": "a Mössbauer calculation", "report": ["Where the record gives no value, any figure that this repeat has for it isn't a value either.", "Mössbauer parameters of ¹⁹⁷Au, by VASP in r²SCAN, for the crystal at rest and without moments. Every atom is held where it was in our DFT code's calculation of the quadrupole splitting.", "Au: quadrupole splitting +0.25 mm/s, from Vzz = +2.38 along b and η = 0.26.", "The isomer shift isn't repeated, since VASP gives no density at a nucleus.", "Vzz is in 10²¹ V/m², and the splitting is for Q = +547 mb.", "Spin–orbit coupling is left out, which can move the gradients at and beside Au.", "The number of sites follows from the structure, which the repeat holds, so it isn't checked.", "In our repeats of about 150 crystals, VASP's gradients of over 10²¹ V/m² at Os to Hg differed in size from those of our DFT code by a median 19%, and were the larger four times in five."]}], "notes_on_the_results": {"notes": ["The parameters are for atoms at rest. Velocities are for the γ ray of 77.3 keV. The splitting has the sign of eQVzz, for the ground level's tabulated quadrupole moment Q of +547 mb (Stone, IAEA, INDC(NDS)-0833, 2021).", "At Au the isomer shift comes out as +1.77 mm/s.", "At Au, a coarser mesh of k-points changes the quadrupole splitting by 0.01 mm/s.", "By Löwdin's projections in our DFT code, Au's d orbitals hold 9.70 electrons, and dxy + dx²−y² − (dxz + dyz)/2 − dz² is +0.01, with z along the axis of Vzz. These counts move charge from anions to cations, so they compare only between sites with like neighbours, and to about 0.03 electron. A positive imbalance makes Vzz more positive, but uneven p orbitals, which aren't counted, often outweigh it.", "The isomer shift is against a source in Pt, from the density at the nucleus by a straight line that is fitted to the measured shifts of 12 sites. It misses those by nearly a fifth of their range, so the shift isn't given as a value."]}, "run_times": {"this_property": ["Our DFT code, r²SCAN single point with electric field gradients (11 atoms, 1,152 k-points): 56 s on 4 vCPUs (Intel Xeon).", "Our DFT code, r²SCAN single point with electric field gradients on a coarser k-mesh as a check (11 atoms, 540 k-points): 69 s on 4 vCPUs (Intel Xeon).", "Our DFT code, r²SCAN single point (11 atoms, 540 k-points): 39 s on 4 vCPUs (Intel Xeon).", "Together these used 11 vCPU-minutes."]}}